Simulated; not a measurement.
{"formula": "Al2AmCmO6", "space_group": "Imm2", "property": "refractive index and optical absorption", "method": {"name": "r²SCAN by independent particles, moved to HSE06's gap, without excitons, local fields, phonons or spin–orbit coupling", "program": "dft", "known_error": "In our test on PbTe, whose gap spin–orbit coupling nearly closes, this method falsely made it a solar cell of 28% efficiency."}, "notes": ["Spin–orbit coupling, which is left out, splits a partly filled f shell, and may change the gap and this spectrum markedly.", "The onsets share the error of HSE06's gap. We have no test on such magnets, and in our tests on four magnetic dioxides of actinides HSE06 missed the measured gap by 0.3 eV on average.", "Coordinates of k are in the reciprocal axes of the conventional cell.", "The remaining notes are on the crystal's structure and ground state.", "Nearly all the compounds of Am and Cm from which the hull is built are copies of like elements' compounds, so a missing competing phase is likelier than usual.", "A partly filled 5f shell has several states in r²SCAN, and a calculation can end in one that is up to 0.1 eV per atom above the lowest, with another gap and another ranking of the magnetic orders. An order of the 5f electrons can distort a crystal far more here than it really does: in our tests it strained a cubic one by 3.5%. In our tests against measurement, r²SCAN bound trivalent americium too weakly, by about 0.8 eV for each Am atom, and tetravalent by 0.4. So it can make americium divalent where it really isn't.", "The ground state's moments on americium are the spins alone, without the orbital moments that spin–orbit coupling brings. In trivalent americium, the usual kind, the orbital moment cancels the spin, so americium may really have no moment.", "r²SCAN puts the filled 5f levels of americium too high and the empty ones too low, so the real gap may be much wider than r²SCAN's, as it was by 1.5 to 2 eV in our tests of three dioxides.", "The ground state's two gaps alone don't show whether spin–orbit coupling has inverted the bands.", "r²SCAN can choose the wrong magnetic order, or give one to a crystal that really has none."], "caution": "Some of these results are doubtful; see the notes after them.", "structure": {"cell": {"a": 5.297, "b": 7.456, "c": 5.352}, "sites": [["Al", "4d", 0, 0.2499, 0], ["Am", "2a", 0, 0, 0.4949], ["Cm", "2b", 0, 0.5, 0.5052], ["O", "2a", 0, 0, 0.9378], ["O", "2b", 0, 0.5, 0.065], ["O", "8e", 0.2494, 0.2841, 0.7491]], "relaxed_in": "r²SCAN", "starting_structure": "a guess, made by putting other elements into another crystal's structure, with its cell estimated from like compounds, by learned potentials and a fit to DFT's volumes"}, "values": {"refractive_index_at_long_wavelengths": 2.06, "electronic_permittivity": 4.26, "refractive_index_at_589_nm": 2.13, "refractive_index_at_589_nm_by_polarisation": {"along a": 2.09, "along b": 2.2, "along c": 2.11}, "birefringence_at_long_wavelengths": 0.061, "birefringence_at_589_nm": 0.101, "abbe_number": 15, "onset_of_direct_absorption_at_1_per_μm_eV": 3.15, "onset_above_band_gap_eV": 0.39, "onset_of_direct_absorption_at_10_per_μm_eV": 3.24, "direct_absorption_at_589_nm_per_μm": 0, "efficiency_of_an_ideal_solar_cell_0.5_μm_thick_by_direct_absorption_percent": 2.6}, "ground_state": {"method": "r²SCAN", "program": "dft", "energy_above_hull_meV_per_atom": 9, "magnetic_order": "ferrimagnetic"}, "notes_on_the_results": {"notes": ["Spin–orbit coupling takes much of r²SCAN's gap, so this spectrum, which lacks it, may be far from the real one.", "Every transition is moved up by 2.73 eV, which makes the least direct gap 3.15 eV, as in HSE06. The band gap in HSE06 is 2.75 eV, and without phonons nothing is absorbed between the two.", "The transition across r²SCAN's least direct gap, at a point near k = (0.16, 1, 0), is weak: its Kane energy 2|p|²/m is 0.01 eV, as a mean over polarisations (0.00 along a, 0.03 along b and 0.00 along c). No transition at that point up to 3.0 eV higher has a mean Kane energy of 1 eV. But absorption is strong just above that gap, so the transition across the least direct gap doesn't describe the edge.", "Some polarisation reaches 1 per μm at 3.15 eV, and at 3.23 eV all of them do, a spread of 0.08 eV. By axis, it is first reached at 3.16 eV along a, 3.15 eV along b and 3.23 eV along c.", "Up to 10 eV, the mean ε₂, smoothed by 0.1 eV, has peaks of 3.9 at 3.4 eV, 0.23 at 4.3 eV and 0.93 at 6.1 eV.", "Sunlight (AM1.5G) offers 3.5 mA/cm² above the band gap of 2.75 eV, of which a film 500 nm thick on a mirror, with no reflection at its front, absorbs 1.2 by direct transitions. With only the radiative loss of a perfect absorber with that gap, a film's efficiency would be 2.6%. With so indirect a gap a real film also absorbs with a phonon's help, as silicon does, and could be far more efficient. That is as uncertain as the absorption near the edge.", "The shift exceeds the gap that it corrects, so the strength of the absorption near the edge is uncertain. Where that absorption is strong, the index is uncertain too, even at long wavelengths. In a magnet one shift for all transitions is crude, and those within an ion's own shell, which colour many such crystals, are missing. With Am and Cm, spin–orbit coupling could lower the edge by anything from almost nothing to about 1.2 eV, and no value from this spectrum is corrected for that. If p, d or f levels of Am and Cm form a band edge, spin–orbit coupling mixes them, which can brighten a weak or forbidden transition, though not one that parity forbids, and can shrink the spread between polarisations. r²SCAN misplaces the f levels of Am and Cm, so the transitions from or to them are unreliable.", "The remaining notes are on the crystal's structure and ground state.", "The crystal's relaxation began in space group Cm with 10 atoms in the primitive cell, and ended within 0.03 Å of the higher symmetry of space group Imm2."]}, "run_times": {"this_property": ["HSE06 single point with band energies, 2 runs (10 atoms, 4×4×4 k-mesh, bands at 2 k-points, spin-polarised): 55 s to 2.0 min each on 16 vCPUs (Intel Xeon).", "PBEsol+U single point, 2 runs (10 atoms, 3×3×3 k-mesh, spin-polarised): 9 to 12 s each on 4 vCPUs (Intel Xeon).", "PBEsol+U search for the lowest filling of the orbitals (10 atoms, 3×3×3 k-mesh, spin-polarised, light settings): 32 s on 4 vCPUs (Intel Xeon).", "r²SCAN single point with independent-particle optics, 2 runs (10 atoms, 7×7×7 k-mesh, spin-polarised): 68 s (1 k-point for the optics, 36 empty bands) and 6.9 min (50 empty bands, k·p interpolation between the k-points) on 16 vCPUs (Intel Xeon).", "Together these used 3.0 vCPU-hours."]}}